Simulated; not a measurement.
{"formula": "Zn2Ta2O7", "space_group": "C2/c", "property": "electric field gradients and quadrupole couplings", "method": {"name": "r²SCAN", "program": "dft", "known_error": "In our tests on 74 crystals, 83 quadrupole couplings of various elements lay typically 10% from the measured ones, and within 25% four times in five, though small ones can be far off."}, "notes": ["The gradients are for atoms at rest. Vzz is the tensor's principal value of largest size. A coupling is the size of eQVzz/h, for the isotope's tabulated quadrupole moment Q (Stone, IAEA, INDC(NDS)-0833, 2021). A site's number counts its element's sites in the structure's order.", "Spin–orbit coupling is left out, which can move the gradients at and beside Ta. In our tests it moved some heavy elements' by next to nothing, and Bi's in Bi₂Se₃ by over half.", "The remaining notes are on the crystal's structure and ground state.", "In a wide-gap oxide of Ti, V, Nb, Ta, Mo or W, the gap in r²SCAN is typically 0 to 15% below the measured edge of absorption, by our tests."], "caution": "Some of these results are doubtful; see the notes after them.", "structure": {"cell": {"a": 6.713, "b": 8.558, "c": 11.084, "beta": 111.13}, "sites": [["Zn", "8f", 0.203, 0.0646, 0.4962], ["Ta", "8f", 0.3002, 0.2179, 0.804], ["O", "4e", 0, 0.7502, 0.25], ["O", "8f", 0.1121, 0.1172, 0.0777], ["O", "8f", 0.1547, 0.2945, 0.3586], ["O", "8f", 0.186, 0.4738, 0.1236]], "relaxed_in": "r²SCAN", "starting_structure": "a guess, made by putting other elements into another crystal's structure, and relaxing or resizing it with learned potentials"}, "values": {"sites": {"Zn": {"Vzz_1e21_V_per_m2": -4.47, "asymmetry": 0.61, "Vzz_axis": "towards a neighbouring O", "isotope": "67Zn", "quadrupole_coupling_size_MHz": 13.2, "highest_NQR_line_MHz": 3.72}, "Ta": {"Vzz_1e21_V_per_m2": -16.0, "asymmetry": 0.29, "isotope": "181Ta", "quadrupole_coupling_size_MHz": 1224, "highest_NQR_line_MHz": 260}, "O1": {"Vzz_1e21_V_per_m2": -2.17, "asymmetry": 0.91, "isotope": "17O", "quadrupole_coupling_size_MHz": 1.34, "highest_NQR_line_MHz": 0.36}, "O2": {"Vzz_1e21_V_per_m2": -3.01, "asymmetry": 0.6, "isotope": "17O", "quadrupole_coupling_size_MHz": 1.87, "highest_NQR_line_MHz": 0.527}, "O3": {"Vzz_1e21_V_per_m2": 3.61, "asymmetry": 0.82, "isotope": "17O", "quadrupole_coupling_size_MHz": 2.23, "highest_NQR_line_MHz": 0.608}, "O4": {"Vzz_1e21_V_per_m2": 3.36, "asymmetry": 0.24, "isotope": "17O", "quadrupole_coupling_size_MHz": 2.08, "highest_NQR_line_MHz": 0.616}}}, "ground_state": {"method": "r²SCAN", "program": "dft", "energy_above_hull_meV_per_atom": 77, "magnetic_order": "none"}, "notes_on_the_results": {"notes": ["Where the asymmetry is near 1, Vzz's sign and axis say little.", "The remaining notes are on the crystal's structure and ground state.", "The crystal's relaxation moved far from the starting structure.", "Learned potentials relaxed some other structures of this formula and put them higher, and DFT didn't calculate them, so one may still be lower."]}, "run_times": {"this_property": ["r²SCAN single point with electric field gradients (22 atoms, 147 k-points): 11 s on 16 vCPUs (AMD EPYC)."]}}